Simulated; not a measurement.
{"formula": "SrAg2GaSn", "space_group": "Imm2", "property": "optical response and colour of a metal", "method": {"name": "r²SCAN", "program": "dft", "known_error": "In our tests on 21 metals, its reflectance near 633 nm missed the measured one by 4 percentage points in the median, but by 19 to 28 in copper, TiN and AuAl₂, and in an earlier test by 38 in VN."}, "notes": ["The spectrum is that of independent particles, without local fields or spin–orbit coupling. The free electrons' damping isn't calculated, but taken as 0.1 eV. The transitions between bands are smeared by 0.1 eV, and their lifetimes, which would smooth peaks and dips, are left out.", "A reflectance is a flat surface's at normal incidence, and the colour is that of its mirror reflection in daylight. They and ε are means over polarisations. The film is free-standing and has that mean ε, and the sunlight is AM1.5G. The sphere is far smaller than the wavelength, and a value for a range is a mean over photon energy.", "r²SCAN puts the filled d bands of Ag too high, so any transitions from them begin too low, in a true metal by some tenths of an eV.", "The lowest plasmon is taken as the first energy at which ε₁ rises through zero with an ε₂ under 2, or under 5 if that zero is sharp. The strongest peak of energy loss can lie far higher. Over 8 eV ε₁ often grazes zero, so the plasmon can be many eV wide, and another zero could have counted. Its energy hasn't been tested against measurement."], "structure": {"cell": {"a": 4.403, "b": 4.593, "c": 11.635}, "sites": [["Sr", "2a", 0, 0, 0], ["Ag", "2a", 0, 0, 0.3901], ["Ag", "2b", 0, 0.5, 0.73], ["Ga", "2a", 0, 0, 0.61], ["Sn", "2b", 0, 0.5, 0.252]], "relaxed_in": "r²SCAN", "starting_structure": "a calculated one from the Alexandria database"}, "values": {"unscreened_plasma_energy_of_free_electrons_eV": 4.68, "least_unscreened_plasma_energy_over_polarisations_eV": 4.14, "polarisation_of_plasmon_and_onset": "along c", "lowest_plasmon_eV": 11.55, "interband_onset_eV": null, "reflectance_percent": {"450 nm": 60, "550 nm": 57, "633 nm": 54, "650 nm": 54}, "permittivity_at_633_nm": {"ε1": 0.69, "ε2": 23}, "interband_ε2": {"0.5 eV": 29, "0.75 eV": 21, "1 eV": 20, "1.25 eV": 18, "1.5 eV": 18, "2 eV": 22, "3 eV": 11, "5 eV": 5.0}, "colour_CIELAB": {"L*": 80, "a*": -2, "b*": -3, "C*": 3}, "sunlight_absorbed_by_an_opaque_piece_percent": 42, "daylight_through_a_10_nm_film_percent": 20, "width_of_hyperbolic_range_eV": 0.0, "absorption_of_a_small_sphere_in_water_um2_per_um3": {"400 to 700 nm": 16, "700 to 1350 nm": 6.4}, "mean_interband_ε2_from_800_to_2500_nm": 20}, "ground_state": {"method": "r²SCAN", "program": "dft", "energy_above_hull_meV_per_atom": 38, "magnetic_order": "none"}, "notes_on_the_results": {"notes": ["The free electrons' plasma energy is 4.68 eV (4.1 along a, 4.9 along b and 4.9 along c). The plasmon is given for light polarised along c, where the crystal conducts best. That polarisation's ε₁ first rises through zero at 1.94 eV, but with an ε₂ of 13 that is too damped to count as a plasmon. The lowest zero that is sharp, or has little loss, is the plasmon at 11.55 eV.", "Up to 8 eV, the mean ε₂ of the transitions between bands has a local peak of 23 at 1.8 eV. For light polarised along c, the ε₂ of the transitions between bands is already over 1 at 0.3 eV, the lowest energy that is looked at, so no onset is given. A clear window, in which it stays under 1 just above the plasmon, is looked for only where the plasmon lies under 5 eV.", "At 633 nm, by axis, ε is −2.3 + 35i along a, 4.3 + 20i along b and 0.11 + 13i along c. Depending on the polarisation, it reflects 63% along a, 51% along b and 47% along c, a contrast of 17 points by the unrounded values.", "The absorption of a small sphere of it in water has no strong, clear peak between 0.5 and 5 eV, but rises to 107 μm² per μm³ by 5 eV. The sphere's plasmon needs ε₁ near −3.5 and a small ε₂.", "From 0.80 eV to 2.38 eV, ε₁ is negative for one polarisation and positive for another. But to count as hyperbolic it has to be larger in size than ε₂ in both, and no such range is 0.05 eV wide. Within that stretch it comes nearest at 1.44 eV, where ε is 18 + 17i along a, 2.3 + 19i along b and −9.5 + 18i along c."]}, "run_times": {"this_property": ["r²SCAN single point with independent-particle optics (5 atoms, 480 k-points, 240-point k-mesh for the optics, 78 bands, k·p interpolation between the k-points): 58 s on 4 vCPUs (Intel Xeon)."]}}